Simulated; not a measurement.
{"formula": "Tl2Ce2US6", "space_group": "C2/m", "property": "refractive index and optical absorption", "method": {"name": "r²SCAN+rVV10 by independent particles, moved to HSE06's gap, without excitons, local fields, phonons or spin–orbit coupling", "program": "dft", "known_error": "We have no test on magnets, and in our tests on 54 other crystals with direct gaps over 1.2 eV, it missed the refractive index measured below the gap by 3% on average."}, "notes": ["Spin–orbit coupling, which is left out, splits a partly filled f shell, and may change the gap and this spectrum markedly.", "The onsets share the error of HSE06's gap. We have no test on such magnets, and in our tests on four magnetic dioxides of actinides HSE06 missed the measured gap by 0.3 eV on average.", "The remaining notes are on the crystal's structure and ground state.", "r²SCAN leaves the 4f electron of trivalent Ce at the Fermi level, which can make an insulator a metal. A partly filled 4f shell has several states in r²SCAN, and a calculation can end in one that is up to 0.1 eV per atom above the lowest.", "A partly filled 5f shell has several states in r²SCAN, and a calculation can end in one that is up to 0.1 eV per atom above the lowest, with another gap and another ranking of the magnetic orders.", "The ground state's moments on uranium are the spins alone, without the orbital moments that spin–orbit coupling brings. The real moments on uranium, and their order, may be quite different, or they may vanish.", "r²SCAN puts the filled 5f levels of uranium too high and the empty ones too low, so the real gap may be much wider than r²SCAN's.", "r²SCAN+rVV10 can choose the wrong magnetic order, or give one to a crystal that really has none."], "caution": "The crystal's structure or ground state is in some doubt; see the notes after the results.", "structure": {"cell": {"a": 7.2, "b": 12.456, "c": 7.719, "beta": 108.42}, "sites": [["Tl", "4g", 0, 0.1696, 0], ["Ce", "4h", 0, 0.3338, 0.5], ["U", "2c", 0, 0, 0.5], ["S", "4i", 0.2467, 0, 0.2979], ["S", "8j", 0.2258, 0.1614, 0.6992]], "relaxed_in": "r²SCAN+rVV10", "starting_structure": "a calculated one from the Alexandria database"}, "values": {"refractive_index_at_long_wavelengths": 2.25, "electronic_permittivity": 5.08, "refractive_index_at_589_nm": 2.36, "refractive_index_at_589_nm_by_polarisation": {"perpendicular to the ab plane": 2.27, "along a": 2.36, "along b": 2.46}, "birefringence_at_long_wavelengths": 0.112, "birefringence_at_589_nm": 0.191, "abbe_number": null, "onset_of_direct_absorption_at_1_per_μm_eV": 2.52, "onset_above_band_gap_eV": 0.0, "onset_of_direct_absorption_at_10_per_μm_eV": 2.53, "direct_absorption_at_589_nm_per_μm": 0, "efficiency_of_an_ideal_solar_cell_0.5_μm_thick_by_direct_absorption_percent": 7.1}, "ground_state": {"method": "r²SCAN+rVV10", "program": "dft", "energy_above_hull_meV_per_atom": 74, "magnetic_order": "antiferromagnetic"}, "notes_on_the_results": {"notes": ["Every transition is moved up by 2.20 eV, which makes the least direct gap 2.52 eV, as in HSE06. That is also its band gap.", "The transition across r²SCAN+rVV10's least direct gap is forbidden or nearly so: its Kane energy 2|p|²/m is under 0.01 eV. The first transition at that point whose mean Kane energy is 1 eV or more lies 2.95 eV higher. But absorption is strong just above that gap, so the transition across the least direct gap doesn't describe the edge.", "Some polarisation reaches 1 per μm at 2.52 eV, and each has done so by 2.82 eV. But they don't all reach it at once until 3.39 eV.", "Up to 10 eV, the mean ε₂, smoothed by 0.1 eV, has a peak of 9.7 at 7.4 eV.", "The mean index rises by 0.1573 from 656 to 486 nm, for an Abbe number of 8.7, which doesn't count, since the crystal absorbs at or near those wavelengths.", "Sunlight (AM1.5G) offers 5.9 mA/cm² above the band gap of 2.52 eV, of which a film 500 nm thick on a mirror, with no reflection at its front, absorbs 3.5. With only the radiative loss of a perfect absorber with that gap, a film's efficiency would be 7.1%. That is as uncertain as the absorption near the edge.", "The shift exceeds the gap that it corrects, so the strength of the absorption near the edge is uncertain. Where that absorption is strong, the index is uncertain too, even at long wavelengths. In a magnet one shift for all transitions is crude, and those within an ion's own shell, which colour many such crystals, are missing. Its magnetic order, with its orbitals, has less symmetry than the given structure, and so adds to any difference between polarisations. Domains, or warmth, would average that part out. With Tl and uranium, spin–orbit coupling could lower the edge by anything from almost nothing to about 1.2 eV, and no value from this spectrum is corrected for that. If p, d or f levels of Tl and uranium form a band edge, spin–orbit coupling mixes them, which can brighten a weak or forbidden transition, though not one that parity forbids, and can shrink the spread between polarisations. r²SCAN+rVV10 misplaces the f levels of Ce and uranium, so the transitions from or to them are unreliable.", "The remaining notes are on the crystal's structure and ground state.", "In its magnetic order, a distortion strains the crystal by up to 0.3%, which is averaged out in the structure that is given."]}, "run_times": {"this_property": ["HSE06 single point with band energies, with its SCF unconverged, 2 runs (22 atoms, 12 k-points, bands at 7 k-points, spin-polarised): 2.7 to 4.0 min each on 32 vCPUs (Intel Xeon).", "PBEsol+U single point, with its SCF unconverged, 2 runs (22 atoms, 4 k-points, spin-polarised): 8.3 to 13 min each on 4 vCPUs (Intel Xeon).", "PBEsol+U single point (22 atoms, 4 k-points, spin-polarised): 8.1 min on 16 vCPUs (Intel Xeon).", "PBEsol+U single point (22 atoms, 4 k-points, spin-polarised): 60 s on 4 vCPUs (Intel Xeon).", "PBEsol+U search for the lowest filling of the orbitals (22 atoms, 4 k-points, spin-polarised, light settings): 6.4 min on 4 vCPUs (Intel Xeon).", "HSE06 single point with band energies (22 atoms, 12 k-points, bands at 7 k-points, spin-polarised): 38 min on 32 vCPUs (Intel Xeon).", "r²SCAN+rVV10 single point with independent-particle optics, with its SCF unconverged, 2 runs (22 atoms, 72 k-points, 187 empty bands, spin-polarised): 11 to 15 min each on 16 vCPUs (Intel Xeon).", "r²SCAN+rVV10 single point with independent-particle optics (22 atoms, 72 k-points, 187 empty bands, k·p interpolation between the k-points, spin-polarised): 77 min on 32 vCPUs (Intel Xeon).", "r²SCAN+rVV10 single point with independent-particle optics (22 atoms, 72 k-points, 1 k-point for the optics, 101 empty bands, spin-polarised): 24 min on 16 vCPUs (Intel Xeon).", "Together these used 83 vCPU-hours."]}}